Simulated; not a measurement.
{"formula": "CaMoO4", "space_group": "C2/m", "property": "core-level binding energy in X-ray photoemission", "of": {"line": "Mo 3d5/2"}, "method": {"name": "HSE06 without the valence electrons' spin–orbit coupling, with a core electron taken out of one atom in a supercell of 48 atoms, and the valence electrons relaxed (ΔSCF)", "program": "dft", "known_error": "In our tests without moments, this calculation in HSE06 put 15 measured lines of elements past Ti too low by 0.4 to 2.8 eV, so only differences between one element's crystals should be set against measurements."}, "notes": ["The hole leaves the supercell charged. The DFT code adds 0.75 eV for its periodic images, with the electrons' permittivity of 2.9 to 3.0 that it gives in r²SCAN.", "Counted from the valence band's top, an energy tells as much of that top as of the atom's charge, and a spectrum that is counted from the Fermi level would lie higher.", "The sites of Mo are numbered as the structure lists them, and a value without a site is the mean over its atoms.", "The energies are the calculation's own, with no measured line to set their scale. In the supercell, the DFT code's search for a lower state of the electrons was off. Satellites, vibrations and surfaces are left out.", "The remaining notes are on the crystal's structure and ground state.", "In a wide-gap oxide of Ti, V, Nb, Ta, Mo or W, the gap in r²SCAN is typically 0 to 15% below the measured edge of absorption, by our tests."], "caution": "The crystal's structure or ground state is in some doubt; see the notes after the results.", "values": {"binding_energy_from_the_valence_band_top_eV": 228.3, "binding_energy_from_the_valence_band_top_by_site_eV": {"Mo1": 228.26, "Mo2": 228.33}, "counted_from": "the valence band's top"}, "structure": {"cell": {"a": 10.997, "b": 10.059, "c": 7.465, "beta": 103.58}, "sites": [["Ca", "4g", 0, 0.1879, 0], ["Ca", "4i", 0.2117, 0, 0.3663], ["Mo", "4h", 0, 0.25, 0.5], ["Mo", "4i", 0.2684, 0, 0.9029], ["O", "4i", 0.1453, 0, 0.0316], ["O", "4i", 0.202, 0, 0.6658], ["O", "8j", 0.0445, 0.1551, 0.3218], ["O", "8j", 0.1272, 0.3491, 0.6037], ["O", "8j", 0.1418, 0.3566, 0.0397]], "relaxed_in": "r²SCAN", "starting_structure": "a guess, made by putting other elements into another crystal's structure, and relaxing or resizing it with learned potentials"}, "ground_state": {"method": "r²SCAN", "program": "dft", "energy_above_hull_meV_per_atom": 70, "magnetic_order": "none"}, "notes_on_the_results": {"notes": ["The same calculation in plain r²SCAN gives a mean of 230.15 eV. Part of that difference is the core's own, and alike in all of the element's crystals.", "The remaining notes are on the crystal's structure and ground state.", "The crystal lies 70 meV per atom above another structure of this formula, a measured one (COD 1570754) in space group I4_1/a."]}, "run_times": {"this_property": ["HSE06 single point (24 atoms, 12 k-points): 19 s on 16 vCPUs (AMD EPYC).", "r²SCAN DFPT permittivity and Born charges with their ground state (24 atoms, 24 k-points, further k-points of its own for the field's response): 18 s on 16 vCPUs (AMD EPYC).", "pydefect, image-charge correction: 2 s on 4 vCPUs (Intel Xeon).", "HSE06 ΔSCF core-level binding energy from a ground state and a spin-polarised core-hole run, 2 runs (48 atoms, 6 k-points): 10 to 14 min each on 16 vCPUs (AMD EPYC).", "r²SCAN single point (24 atoms, 12 k-points): 10 s on 4 vCPUs (AMD EPYC).", "r²SCAN ΔSCF core-level binding energy from a ground state and a spin-polarised core-hole run, 2 runs (48 atoms, 6 k-points): 34 to 97 s each on 16 vCPUs.", "Together these used 7.1 vCPU-hours."]}}